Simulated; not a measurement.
{"formula": "Cu2Al2Te3S", "space_group": "C2", "property": "surface energy and band edges", "of": {"face": "(1 1 0)", "terminations": ["Cu, with Te at 0.44 Å beneath it as cut", "Te, with Al at 0.82 Å beneath it as cut"]}, "method": {"name": "r²SCAN+rVV10 on a slab, with HSE06 for the band edges that are marked so", "program": "dft", "known_error": "In our tests on ten faces, ionisation energies were on average 0.4 eV off in HSE06 and 0.8 in r²SCAN, and up to 1.1 and 1.7 too low (MgO), and seven faces' affinities 0.3 and 0.4 eV off on average, and up to 0.9 and 1.2; the surface energy is untested."}, "notes": ["The cut breaks 7.9 Cu–Te (2.56 to 2.61 Å) and 2.6 Al–Te (2.61 Å) bonds per nm², for the two new faces together.", "The slab's two sides differ, so its energy and stress are their means, and any pair of numbers is in the order of the terminations.", "The slab is bare and stoichiometric. A learned potential (PET-OMat) chose its cut and starting positions, from which r²SCAN+rVV10 relaxed it, with its middle held. A reconstruction may have been missed.", "The values leave out spin–orbit coupling.", "The remaining notes are on the crystal's structure and ground state.", "r²SCAN+rVV10 puts Cu's and Ag's filled d levels too high, so such a compound's gap is typically 0.6 to 1.1 eV too narrow, and can close."], "caution": "Some of these results are doubtful; see the notes after them.", "values": {"mean_surface_energy_J_per_m2": 0.53, "ionisation_energy_eV": [4.9, 5.33], "electron_affinity_eV": [3.47, 3.91], "ionisation_energy_hse06_eV": [5.42, 5.77], "electron_affinity_hse06_eV": [3.35, 3.71], "mean_tensile_surface_stress_averaged_over_directions_N_per_m": 0.4, "outer_atoms_move_out_from_slab_middle_A": [{"Cu": -0.94}, {"Te": -0.08}]}, "structure": {"cell": {"a": 12.879, "b": 5.823, "c": 5.836, "beta": 116.21}, "sites": [["Cu", "4c", 0.1137, 0, 0.8369], ["Al", "4c", 0.1178, 0.4522, 0.387], ["Te", "2a", 0, 0.7277, 0], ["Te", "4c", 0.2496, 0.7212, 0.7611], ["S", "2b", 0, 0.229, 0.5]], "relaxed_in": "r²SCAN+rVV10", "starting_structure": "a calculated one from the Open Quantum Materials Database", "slab": {"atoms": 32, "thickness_A": 20.8, "surface_cell": {"a": 5.84, "b": 7.07, "gamma": 113.7}}}, "ground_state": {"method": "r²SCAN+rVV10", "program": "dft", "energy_above_hull_meV_per_atom": 33, "magnetic_order": "none"}, "notes_on_the_results": {"notes": ["Relaxing moves Cu atoms by up to 1.1 Å, so the values are of a face that has rearranged, and may no longer end as it was cut.", "Another cut of this face gives 0.57 J/m², as the mean of its two sides."]}, "run_times": {"this_property": ["The learned potential PET-OMat, first guess at the structure, which DFT may not use (8 atoms): 11 s on 4 vCPUs (Intel Xeon).", "The learned potential PET-OMat, screening and relaxations of candidate slabs, 3 runs (at most 128 atoms): from 48 s (1 face) to 3.9 min (15 faces) on 16 vCPUs, summing to 5.5 min.", "r²SCAN+rVV10 single point, 15 runs (cell with vacuum): from 18 s (24 atoms, 12 k-points) to 41 s (40 atoms, 9 k-points) on 16 vCPUs (AMD EPYC), summing to 6.7 min.", "r²SCAN+rVV10 single point, 8 runs: from 14 s (8 atoms, 54 k-points) to 42 s (24 atoms, 6 k-points, cell with vacuum) on 4 vCPUs (AMD EPYC), summing to 3.8 min.", "r²SCAN+rVV10 relaxation in a fixed cell, 10 runs (9 k-points, cell with vacuum): from 27 s (24 atoms, 5 steps) to 60 s (40 atoms, 7 steps) on 16 vCPUs (AMD EPYC), summing to 6.2 min.", "r²SCAN+rVV10 single point with band energies, 5 runs (cell with vacuum): from 55 s to 77 s (both of those: 32 atoms, 12 k-points, bands at 29 k-points) on 16 vCPUs (AMD EPYC), summing to 5.5 min.", "r²SCAN+rVV10 single point with band energies, 2 runs (8 atoms, bands at 1 k-point): 8 s (32 k-points) and 14 s (75 k-points) on 4 vCPUs (AMD EPYC).", "HSE06 single point with band energies (8 atoms, 75 k-points, bands at 3 k-points): 43 s on 16 vCPUs (AMD EPYC).", "HSE06 single point, 5 runs (24 atoms, cell with vacuum): from 4.5 min (4 k-points) to 11 min (6 k-points) on 16 vCPUs (AMD EPYC), summing to 34 min.", "Together these used 16 vCPU-hours.", "These runs were for 5 cuts of its faces together."]}}